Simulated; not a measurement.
{"formula": "Y2CrTcSi2C", "space_group": "Cm", "property": "orbital make-up of the electronic states", "method": {"name": "r²SCAN, with Löwdin's projections of the states", "program": "our DFT code", "known_error": "In our tests on 61 crystals, our DFT code and VASP agreed within 0.05 eV on a centre and 1 point on a share nine times in ten, but another choice of orbitals often changes a share by 10 to 60% of itself, and typically moves a centre by 0.1 eV, or by 0.3 for an early metal's d and 0.7 for a metal's p."}, "notes": ["Our DFT code projects the states on free atoms' orbitals, made orthogonal by Löwdin's method, and our own script averages over energy, so counts and shares are approximate.", "A shell's centre is the mean energy of the middle 80% of its filled states, over all its element's atoms, and its marks are the means around their 10% and 90% points. Its count includes its share of the bonds, so a formally empty shell has one too.", "Energies are from the Fermi level, and states are counted down to −12 eV, or −17 for Y 4d, Cr 3d, Si 3p and C 2p. A shell may have gaps between its marks, so its centre is a mean and needn't be a level. Weight in a distant band can pull a mark far out, and the centre too.", "Densities of states are of both spins, and are converged to about 5%, except beside narrow peaks and in dips. Those at the Fermi level are averaged over about 0.1 eV, so beside a steep edge they take in its tail.", "The rest of the states lies in shells that aren't named, such as most elements' outer s, or in no orbital, as between the atoms. Most metals' empty p shells aren't projected on, so their neighbours' counts and shares take in part of that weight.", "The d shell of Y is wide enough to take in part of the neighbours' states, so its weight in the filled states and at the Fermi level can be too high.", "The remaining notes are on the crystal's structure and ground state.", "r²SCAN puts the magnetic metals Cr, Fe and Co too low in energy beside many of their compounds, so one that has been made can seem unstable, most of all where that element is among its competing phases.", "r²SCAN can give a metal moments that are too large, or that the real one lacks, and can choose the wrong order."], "values": {"filled_shells": {"Y 4d": {"electrons_per_atom": 2.1, "centre_eV": null, "lower_mark_eV": null, "upper_mark_eV": -0.4}, "Cr 3d": {"electrons_per_atom": 5.1, "centre_eV": -2.09, "lower_mark_eV": -4.7, "upper_mark_eV": -0.5}, "Tc 4d": {"electrons_per_atom": 6.2, "centre_eV": -2.73, "lower_mark_eV": -5.3, "upper_mark_eV": -0.7}, "Si 3p": {"electrons_per_atom": 3.0, "centre_eV": -3.12, "lower_mark_eV": -5.5, "upper_mark_eV": -1.3}, "C 2p": {"electrons_per_atom": 3.2, "centre_eV": -3.57, "lower_mark_eV": -4.8, "upper_mark_eV": -1.6}}, "states_at_the_fermi_level_per_eV_per_atom": 0.51, "mean_states_per_eV_per_atom_in_ranges_from_the_fermi_level": {"−1.5 to 0 eV": 0.61, "−0.3 to 0 eV": 0.52, "0 to 0.3 eV": 0.45, "0 to 1.5 eV": 0.51}, "shares_at_the_fermi_level_percent": {"Y 4d": 29, "Tc 4d": 27, "Cr 3d": 27, "Si 3p": 7, "C 2p": 3, "the rest": 7}, "states_at_the_fermi_level_per_eV_per_atom_of_its_element": {"Y 4d": 0.52, "Cr 3d": 0.95, "Tc 4d": 0.96, "Si 3p": 0.13, "C 2p": 0.11}}, "structure": {"cell": {"a": 10.796, "b": 3.883, "c": 6.959, "beta": 126.71}, "sites": [["Y", "2a", 0, 0, 0], ["Y", "2a", 0.1409, 0, 0.5915], ["Cr", "2a", 0.3659, 0, 0.212], ["Tc", "2a", 0.7758, 0, 0.3835], ["Si", "2a", 0.4283, 0, 0.614], ["Si", "2a", 0.7118, 0, 0.9792], ["C", "2a", 0.5668, 0, 0.295]], "relaxed_in": "r²SCAN", "starting_structure": "a calculated one from the Open Quantum Materials Database"}, "ground_state": {"method": "r²SCAN", "program": "our DFT code", "energy_above_hull_meV_per_atom": 12, "magnetic_order": "antiferromagnetic"}, "notes_on_the_results": {"notes": ["Part of Y 4d lies far down, among the s bands, which pull its lower mark down to −8.1 eV, and can pull its centre too, which comes out at −2.72 eV, so neither is given as a value.", "Within 1.5 eV of the Fermi level the density of states, per eV and atom and averaged over about 0.1 eV, is highest (0.82) at −1.00 eV. Within 1.5 eV of the Fermi level it is lowest (0.33) at −0.40 eV."]}, "run_times": {"this_property": ["Our DFT code, r²SCAN single point with density of states (14 atoms, 400 k-points, 1,944-point k-mesh for the density of states, spin-polarised): 3.7 min on 16 vCPUs (Intel Xeon)."]}}